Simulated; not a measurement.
{"material": "amorphous Ge₄₈As₂₀Se₃₂", "family": "selector and phase-change alloys", "design": {"base": "Ge", "second": "Se", "second_percent": 32, "third": "As", "third_percent": 20, "fourth": null, "fourth_percent": 0}, "nominal_atomic_percent": {"As": 20.0, "Ge": 48.0, "Se": 32.0}, "method": "One cell of this glass, which learned potentials quenched from the melt and DFT then relaxed. One cell's values scatter about the glass's. The melts were cooled under a load, which was chosen to bring six trial glasses near their measured densities. So fast a quench leaves more disorder than a real glass has, and the composition may really crystallise or unmix. The cells were relaxed in r²SCAN+rVV10 at one k-point, without spin, first by VASP and then more tightly by our DFT code, which moved this cell's atoms by up to 0.05 Å. The density, the neighbours, the spectrum and HSE06's levels are our DFT code's, of the cells as it left them. The moduli, the formation energy and any dielectric constant are VASP's, of the cells as VASP had left them. A cell counts as relaxed if no force is over 0.15 eV/Å. A learned potential proposes how the ions follow a strain or a field, and directions in which it slides are pinned. That can leave one cell's modulus a fifth too high. The moduli are Voigt's averages, an upper bound. Neighbours are counted within 0.4 Å of the sum of their covalent radii but not across four-membered rings, and their means are over the atoms. The mean bond length averages each kind of bond's median. The formation energy is from the elements' crystals and molecules, whose runs had their own cutoff and k-meshes, with no correction. The electrons' responses are plain r²SCAN's. The spectrum is our DFT code's, of independent electrons on a 2×2×2 mesh, with the empty bands raised by HSE06's shift. Tauc's line is fitted where α is 100,000 to 400,000 per cm. The index is at 1550 nm, from that spectrum alone. The index leaves out the defects' absorption, below the Tauc gap or under 0.25 eV in r²SCAN. A nearly gapless cell's index can be a fifth from the others'. In plain r²SCAN this cell's gap is 0.31 eV at Γ, but 0.08 eV on the spectrum's mesh, so a gap at Γ overstates its band gap.", "check_against_measurements": {"summary": "Against measurements on chalcogenide films and glasses, this method's mean error, and its root-mean-square error in a change, were: density 3% low and 4% (32 cases, and 1 with no value); Young's modulus 14% low and 20% (32 cases); index 7% high and 11% (18 cases); dielectric constant κ 4% high and 24% (8 cases, and 2 with no value); Tauc gap 22% low and 29% (27 cases). Over amorphous materials of all sorts, they were 1% high and 2% for 50 bond lengths, and 1% high and 13% for 53 coordination numbers. Between like materials the Tauc gap did no better than predicting no change. There were too few cases to judge dielectric constant κ. No formation energy or thermal conductivity was compared. The check didn't have our DFT code's relaxation, spectra and levels, so the errors with those are untested.", "properties": {"density": {"bar": "met", "least_change_taken_as_resolved": "10%"}, "Young's modulus": {"bar": "missed, with an error in a change of 20%, against a bar of 13% and 44% for predicting no change", "least_change_taken_as_resolved": "22%"}, "refractive index": {"bar": "missed, with an error in a change of 11%, against a bar of 3.5% and 22% for predicting no change", "least_change_taken_as_resolved": "13%"}, "mean bond length": {"bar": "missed, with an error in a change of 2.7% among films, against a bar of 2% and 22% for predicting no change", "least_change_taken_as_resolved": "4%"}, "mean coordination number": {"bar": "missed, with an error in a change of 13% (15% among films), against a bar of 10% and 69% for predicting no change", "least_change_taken_as_resolved": "17%"}}, "failed": {"Tauc gap, between like materials": "an error in a change of 29%, against a bar of 9% and 24% for predicting no change"}}, "atoms_in_the_cell": {"As": 20, "Ge": 48, "Se": 32}, "density_g_per_cm3": 4.936, "youngs_modulus_gpa": null, "mean_coordination": 3.22, "mean_bond_length_angstrom": 2.467, "formation_energy_ev_per_atom": -0.008, "refractive_index": 4.005, "tauc_gap_ev": 0.491, "bulk_modulus_gpa": null, "shear_modulus_gpa": null, "hse06_gap_between_levels_at_gamma_ev": 0.455, "failures": ["It gave no response to a field. As VASP had left it, its gap in r²SCAN is under 0.25 eV, which is too narrow for a finite field."], "structure_from_the_learned_potential": {"cubic_cell_side_angstrom": 13.653, "positions_angstrom": {"As": [[1.422, 5.765, 11.541], [11.03, 9.747, 10.211], [13.148, 3.16, 1.333], [3.521, 7.518, 9.206], [3.216, 9.434, 10.838], [2.246, 0.989, 0.22], [0.316, 8.609, 12.736], [13.52, 9.293, 10.404], [8.657, 10.451, 6.945], [2.091, 11.303, 1.397], [11.832, 12.107, 0.459], [3.944, 8.942, 3.648], [11.783, 3.766, 10.031], [3.899, 5.731, 10.824], [7.765, 8.203, 7.534], [10.145, 7.463, 10.054], [0.306, 6.891, 9.611], [7.765, 11.76, 8.88], [12.561, 13.035, 2.643], [7.2, 7.672, 5.185]], "Ge": [[9.925, 7.062, 7.635], [11.976, 6.071, 10.767], [10.538, 0.609, 6.066], [12.167, 7.023, 13.05], [5.465, 8.996, 9.69], [1.129, 11.114, 5.841], [8.475, 3.741, 6.13], [11.856, 5.284, 1.112], [7.318, 0.406, 7.98], [1.742, 10.088, 3.556], [2.123, 4.923, 5.705], [3.205, 0.587, 8.246], [8.002, 12.68, 1.509], [2.842, 12.916, 5.932], [5.452, 3.968, 9.448], [5.197, 6.638, 6.227], [3.768, 12.438, 13.304], [1.293, 13.452, 2.139], [7.283, 2.744, 1.289], [6.699, 0.01, 5.674], [12.376, 12.063, 6.395], [11.134, 10.276, 7.711], [1.708, 11.804, 11.814], [6.876, 10.152, 4.984], [9.263, 1.228, 1.224], [5.399, 1.406, 9.208], [6.971, 8.839, 11.672], [13.525, 10.341, 0.747], [1.511, 3.855, 2.566], [1.649, 2.44, 8.821], [0.51, 3.508, 10.842], [11.176, 2.802, 12.229], [5.282, 7.149, 12.44], [13.279, 13.173, 12.354], [5.132, 11.754, 5.836], [8.04, 10.579, 2.823], [3.713, 6.683, 2.625], [13.256, 13.181, 8.477], [3.434, 2.541, 1.649], [8.653, 6.975, 12.087], [13.564, 2.002, 12.811], [3.156, 8.142, 5.86], [5.272, 5.779, 0.849], [5.975, 10.552, 13.221], [7.059, 2.331, 12.433], [5.535, 1.69, 2.655], [9.366, 7.517, 2.311], [11.48, 1.569, 2.425]], "Se": [[0.62, 3.459, 4.729], [9.968, 4.346, 13.627], [5.445, 11.264, 8.379], [4.283, 5.068, 4.457], [6.715, 9.087, 1.449], [11.824, 13.194, 10.423], [11.247, 6.059, 3.201], [10.121, 9.647, 3.359], [2.558, 9.861, 7.371], [5.665, 13.01, 2.267], [6.692, 5.07, 7.621], [1.491, 6.15, 1.944], [2.865, 4.309, 7.87], [5.721, 2.085, 5.016], [1.09, 7.009, 5.699], [1.853, 12.497, 9.392], [10.207, 8.333, 13.544], [5.474, 0.741, 11.517], [7.98, 11.902, 12.939], [9.169, 1.927, 7.886], [3.483, 8.568, 13.079], [2.635, 0.61, 3.963], [7.432, 4.094, 10.895], [10.502, 4.941, 6.922], [11.013, 2.543, 4.529], [13.421, 1.738, 7.543], [9.337, 1.129, 12.362], [8.791, 13.22, 4.633], [4.154, 3.924, 13.504], [7.237, 5.032, 1.993], [11.691, 8.256, 6.632], [13.374, 9.076, 2.787]]}}, "structure_relaxed_by_dft": {"cubic_cell_side_angstrom": 13.621, "positions_angstrom": {"As": [[1.458, 5.745, 11.43], [11.128, 9.787, 10.062], [13.035, 3.109, 1.355], [3.696, 7.417, 9.031], [3.174, 9.32, 10.673], [2.174, 1.04, 0.225], [0.306, 8.557, 12.596], [13.619, 9.215, 10.242], [8.591, 10.523, 6.903], [2.045, 11.241, 1.298], [11.708, 12.044, 0.334], [3.91, 8.92, 3.463], [11.713, 3.7, 9.993], [4.047, 5.619, 10.676], [7.831, 8.207, 7.509], [10.183, 7.529, 9.901], [0.332, 6.815, 9.458], [7.82, 11.739, 8.938], [12.404, 12.873, 2.556], [7.089, 7.694, 5.221]], "Ge": [[10.033, 7.103, 7.475], [11.956, 6.047, 10.638], [10.451, 0.464, 6.042], [12.161, 6.941, 12.935], [5.498, 9.012, 9.719], [1.091, 10.836, 5.776], [8.467, 3.813, 6.442], [11.837, 5.269, 1.088], [7.373, 0.476, 8.143], [1.705, 10.003, 3.443], [2.145, 4.957, 5.65], [3.145, 0.535, 8.171], [7.716, 12.65, 1.531], [2.711, 12.79, 5.831], [5.851, 4.06, 9.573], [5.234, 6.378, 6.38], [3.626, 12.607, 13.114], [1.159, 13.359, 2.073], [7.172, 2.662, 1.505], [6.648, 0.032, 5.865], [12.353, 12.195, 6.293], [11.112, 10.373, 7.548], [1.582, 11.759, 11.695], [6.796, 10.141, 4.986], [9.14, 1.149, 1.413], [5.353, 1.55, 9.241], [7.018, 8.9, 11.711], [13.447, 10.303, 0.615], [1.422, 3.889, 2.569], [1.648, 2.451, 8.808], [0.471, 3.505, 10.837], [11.076, 2.811, 12.219], [5.343, 7.044, 12.309], [13.191, 13.171, 12.263], [5.092, 11.707, 5.936], [7.976, 10.558, 2.82], [3.675, 6.669, 2.532], [13.154, 13.239, 8.436], [3.334, 2.56, 1.739], [8.694, 7.027, 11.958], [13.494, 1.979, 12.792], [3.459, 8.043, 5.728], [5.259, 5.771, 0.82], [5.75, 10.446, 13.309], [6.956, 2.176, 12.658], [5.367, 1.68, 2.853], [9.417, 7.622, 2.37], [11.414, 1.5, 2.485]], "Se": [[0.506, 3.603, 4.727], [9.909, 4.418, 13.573], [5.473, 11.314, 8.541], [4.238, 5.031, 4.327], [6.853, 8.916, 1.437], [11.704, 13.255, 10.344], [11.265, 6.05, 3.17], [10.181, 9.872, 3.231], [2.881, 9.835, 7.173], [5.419, 12.968, 2.432], [7.596, 5.193, 8.335], [1.449, 6.149, 1.857], [2.92, 4.241, 7.77], [5.559, 2.06, 5.214], [1.25, 7.094, 5.671], [1.715, 12.383, 9.267], [10.228, 8.287, 13.504], [5.324, 0.795, 11.556], [7.735, 11.887, 12.928], [9.395, 1.787, 7.941], [3.419, 8.354, 12.891], [2.254, 0.66, 3.997], [7.49, 4.036, 11.355], [10.64, 5.024, 6.616], [11.037, 2.394, 4.638], [13.447, 1.78, 7.449], [9.312, 1.066, 12.53], [8.629, 13.312, 4.591], [4.126, 3.891, 13.51], [7.226, 5.008, 1.996], [11.744, 8.386, 6.464], [13.277, 9.035, 2.643]]}}, "structure_as_vasp_had_left_it": {"cubic_cell_side_angstrom": 13.635, "positions_angstrom": {"As": [[1.458, 5.752, 11.44], [11.131, 9.789, 10.087], [13.049, 3.108, 1.358], [3.699, 7.426, 9.041], [3.167, 9.334, 10.69], [2.181, 1.045, 0.219], [0.312, 8.554, 12.618], [13.629, 9.223, 10.262], [8.595, 10.532, 6.917], [2.05, 11.259, 1.29], [11.722, 12.052, 0.338], [3.924, 8.934, 3.477], [11.723, 3.696, 9.999], [4.049, 5.622, 10.686], [7.836, 8.214, 7.527], [10.188, 7.526, 9.915], [0.332, 6.822, 9.465], [7.818, 11.749, 8.952], [12.422, 12.884, 2.562], [7.086, 7.701, 5.239]], "Ge": [[10.042, 7.103, 7.483], [11.968, 6.047, 10.646], [10.463, 0.454, 6.062], [12.175, 6.939, 12.95], [5.499, 9.03, 9.73], [1.095, 10.866, 5.772], [8.485, 3.812, 6.427], [11.846, 5.269, 1.094], [7.377, 0.472, 8.145], [1.724, 10.027, 3.441], [2.136, 4.966, 5.65], [3.15, 0.557, 8.184], [7.725, 12.665, 1.536], [2.721, 12.816, 5.841], [5.85, 4.068, 9.564], [5.225, 6.387, 6.4], [3.638, 12.614, 13.132], [1.163, 13.379, 2.073], [7.186, 2.665, 1.5], [6.659, 0.032, 5.862], [12.365, 12.196, 6.311], [11.118, 10.379, 7.571], [1.589, 11.766, 11.706], [6.798, 10.148, 4.987], [9.152, 1.146, 1.416], [5.366, 1.554, 9.245], [7.035, 8.922, 11.718], [13.462, 10.308, 0.62], [1.426, 3.898, 2.566], [1.644, 2.465, 8.816], [0.468, 3.507, 10.851], [11.086, 2.812, 12.232], [5.355, 7.051, 12.315], [13.207, 13.181, 12.278], [5.099, 11.724, 5.934], [7.984, 10.567, 2.822], [3.684, 6.679, 2.538], [13.174, 13.249, 8.449], [3.341, 2.568, 1.736], [8.7, 7.031, 11.981], [13.505, 1.979, 12.806], [3.444, 8.057, 5.743], [5.271, 5.782, 0.822], [5.754, 10.456, 13.321], [6.969, 2.186, 12.663], [5.376, 1.688, 2.85], [9.421, 7.624, 2.377], [11.425, 1.498, 2.493]], "Se": [[0.504, 3.601, 4.725], [9.914, 4.425, 13.581], [5.465, 11.335, 8.541], [4.235, 5.034, 4.333], [6.864, 8.922, 1.435], [11.718, 13.256, 10.355], [11.278, 6.055, 3.178], [10.19, 9.877, 3.241], [2.859, 9.847, 7.194], [5.424, 12.985, 2.438], [7.603, 5.192, 8.321], [1.457, 6.159, 1.848], [2.891, 4.282, 7.791], [5.583, 2.07, 5.215], [1.235, 7.105, 5.655], [1.728, 12.407, 9.282], [10.244, 8.293, 13.521], [5.338, 0.798, 11.564], [7.743, 11.903, 12.944], [9.398, 1.79, 7.956], [3.431, 8.368, 12.909], [2.271, 0.665, 3.996], [7.507, 4.033, 11.338], [10.661, 5.022, 6.622], [11.052, 2.386, 4.654], [13.459, 1.778, 7.456], [9.326, 1.062, 12.543], [8.647, 13.313, 4.596], [4.144, 3.897, 13.518], [7.238, 5.012, 2.004], [11.758, 8.394, 6.482], [13.301, 9.054, 2.661]]}}, "notes_on_the_results": {"why_null": "Values of youngs_modulus_gpa, bulk_modulus_gpa and shear_modulus_gpa that aren't known to be sound are left out."}, "run_times": ["melt and quench on a learned NEP in LAMMPS, and an anneal on PET-MAD-S 1.6, 6 runs (100 atoms): 1,179 to 1,798 s each on 4 vCPUs (AMD EPYC).", "r²SCAN+rVV10 relaxation in our DFT code, 6 runs (100 atoms): 58 to 167 s each on 8 vCPUs (AMD EPYC).", "r²SCAN optical spectrum and HSE06 levels in our DFT code, 6 runs (100 atoms): 101 to 230 s each on 16 vCPUs (AMD EPYC, Intel Xeon)."]}